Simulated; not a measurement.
{"formula": "EuAu5In", "space_group": "I-4m2", "property": "magnetic ground state among collinear orders", "method": {"name": "r²SCAN", "program": "dft", "known_error": "On compounds whose moments are Eu's in our tests, it told rightly whether a magnet has a net moment or is an antiferromagnet in 40 of 65, gave a net moment to 25 of the 51 antiferromagnets, and gave moments to all 6 that have no magnetic order. Its competing phases and elements may have used any of our builds. Put on one zero, their energies agreed within 0.13 meV per atom in nine of ten, but about one magnetic run in fifty ended in another state."}, "notes": ["The moments are spins alone, and a site's is that within a sphere whose radius is about 0.4 of its atom's shortest bond.", "The values with spin–orbit coupling rest on a further run, with no atom moved and the spins started along c. All the others leave it out.", "The polarisation is averaged over about 0.1 eV.", "Eu's filled 4f levels lie too high, and can add states of one spin at the Fermi level, so the polarisation may be far too large.", "r²SCAN puts Eu's filled 4f levels too high, which narrows the gap of a compound of divalent Eu or closes it, and its volume can be 5% too small.", "r²SCAN can choose the wrong magnetic order in a metal."], "caution": "Some of these results are doubtful; see the notes after them.", "structure": {"cell": {"a": 7.233, "c": 5.467}, "sites": [["Eu", "2a", 0, 0, 0], ["Au", "2c", 0, 0.5, 0.25], ["Au", "8g", 0.3059, 0.3059, 0], ["In", "2d", 0, 0.5, 0.75]], "relaxed_in": "r²SCAN", "starting_structure": "a calculated one, made by putting other elements into a structure from the Materials Project or the Crystallography Open Database and relaxing it with the learned potential PET-OMat"}, "values": {"magnetic_order": "ferromagnetic", "kind_of_order_is_decided_in_this_method": false, "net_moment_μB_per_formula_unit": 6.98, "magnetisation_T": 0.57, "site_moments_μB": {"Eu": 6.78}, "spin_polarisation_at_fermi_level_percent": 31, "with_spin_orbit": {"sizes_of_spin_moments_μB": {"Eu": 6.74}, "net_spin_moment_μB_per_formula_unit": 6.96}, "without_it_on_the_same_k_points": {"sizes_of_spin_moments_μB": {"Eu": 6.79}, "net_spin_moment_μB_per_formula_unit": 7.02}, "list_of_orders": [{"order": "parallel spins", "energy_meV_per_magnetic_atom": 0}, {"order": "spins opposed in all of the Eu–Eu pairs at 5.47 Å, half at 5.80 Å and none at 7.23 Å", "energy_meV_per_magnetic_atom": 0.6}, {"order": "spins opposed in all of the Eu–Eu pairs at 5.47 Å, half at 5.80 Å and all at 7.23 Å", "energy_meV_per_magnetic_atom": 0.8}, {"order": "spins opposed in all of the Eu–Eu pairs at 5.47 Å, half at 5.80 Å and half at 7.23 Å", "energy_meV_per_magnetic_atom": 1.2}]}, "ground_state": {"method": "r²SCAN", "program": "dft", "energy_above_hull_meV_per_atom": 0}, "notes_on_the_results": {"notes": ["By their coarse meshes of k-points, the list's energies can be several meV off.", "The magnetic order is undecided, since the lowest states are too close to rank with confidence. One of them has opposed spins and no net moment, and the values are for another.", "This is the lowest state found from six collinear starts. The list's distances and energies, per Eu, are from rougher runs with fewer k-points, on the structure relaxed from parallel spins. With the full k-points, and relaxed only where that promised a gain, the best other state (spins opposed in all of the pairs at 5.47 Å, half at 5.80 Å and half at 7.23 Å) lies 2.8 meV per Eu higher. The list leaves out further states, from +2.1 up.", "Spin–orbit coupling takes the ground state's density of states at the Fermi level from 0.36 to 0.60 per eV per atom. So large a change may come from a sharp peak, and is then unreliable."]}}